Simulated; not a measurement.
{"formula": "NiCo2Mn3(PO4)6", "space_group": "P1", "property": "band gap", "method": {"name": "HSE06, without phonons or spin–orbit coupling", "program": "dft", "known_error": "In our tests on 44 magnetic insulators of 3d metals, HSE06 missed the measured gap, mostly an edge of absorption, by 0.7 eV on average, and was usually too wide."}, "notes": ["Coordinates of k are in the reciprocal axes of the conventional cell.", "The remaining notes are on the crystal's structure and ground state.", "r²SCAN+U can choose the wrong magnetic order, or give one to a crystal that really has none.", "With a U, an order of the d orbitals can distort a crystal far more than it really does."], "caution": "The crystal's structure or ground state is in some doubt; see the notes after the results.", "structure": {"cell": {"a": 8.328, "b": 8.332, "c": 8.332, "alpha": 60.5, "beta": 60.6, "gamma": 60.58}, "sites": [["Ni", "1a", 0, 0, 0], ["Co", "1a", 0.1379, 0.1398, 0.1355], ["Co", "1a", 0.6371, 0.6392, 0.6367], ["Mn", "1a", 0.2806, 0.2815, 0.2794], ["Mn", "1a", 0.4971, 0.4972, 0.4962], ["Mn", "1a", 0.7818, 0.7815, 0.7805], ["P", "1a", 0.1012, 0.6757, 0.3934], ["P", "1a", 0.1819, 0.5994, 0.8909], ["P", "1a", 0.3941, 0.1016, 0.6756], ["P", "1a", 0.598, 0.8924, 0.18], ["P", "1a", 0.6764, 0.3942, 0.101], ["P", "1a", 0.8922, 0.1817, 0.5971], ["O", "1a", 0.0143, 0.634, 0.835], ["O", "1a", 0.0626, 0.1892, 0.3971], ["O", "1a", 0.1019, 0.8696, 0.2319], ["O", "1a", 0.1309, 0.5149, 0.3318], ["O", "1a", 0.1654, 0.7581, 0.9371], ["O", "1a", 0.1889, 0.3999, 0.0617], ["O", "1a", 0.2326, 0.1011, 0.8699], ["O", "1a", 0.2504, 0.6146, 0.4846], ["O", "1a", 0.3325, 0.133, 0.5139], ["O", "1a", 0.3878, 0.5585, 0.73], ["O", "1a", 0.3989, 0.064, 0.186], ["O", "1a", 0.4845, 0.2503, 0.6175], ["O", "1a", 0.5148, 0.3334, 0.131], ["O", "1a", 0.5555, 0.7321, 0.3859], ["O", "1a", 0.5571, 0.8958, 0.6955], ["O", "1a", 0.6174, 0.4839, 0.2504], ["O", "1a", 0.6331, 0.8369, 0.0121], ["O", "1a", 0.6974, 0.5573, 0.8957], ["O", "1a", 0.7317, 0.3882, 0.5562], ["O", "1a", 0.7569, 0.9381, 0.1641], ["O", "1a", 0.8362, 0.0142, 0.6314], ["O", "1a", 0.87, 0.2316, 0.1022], ["O", "1a", 0.8959, 0.6953, 0.557], ["O", "1a", 0.9392, 0.1638, 0.756]], "relaxed_in": "r²SCAN+U (U = 2.4 eV on Ni, 2.3 eV on Co and 1.7 eV on Mn)", "starting_structure": "a calculated one from the Alexandria database"}, "values": {"band_gap_eV": 1.69, "gap_type": "direct", "valence_top_at": "zone-boundary point k = (0.5, 0, 0.5)", "conduction_bottom_at": "zone-boundary point k = (0.5, 0, 0.5)", "least_direct_gap_eV": 1.69, "sizes_of_the_largest_moments_within_atomic_spheres_μB": {"Co": 2.69, "Mn": 2.58, "Ni": 1.73}}, "ground_state": {"method": "r²SCAN+U", "program": "dft", "energy_above_hull_meV_per_atom": 38, "band_gap_eV": 0.85, "magnetic_order": "ferrimagnetic", "kind_of_order_is_decided_in_this_method": false}, "notes_on_the_results": {"notes": ["Both edges belong to the majority spin.", "The valence bands are as high at a point near k = (−0.12, 0.27, 0.55), to within 0.01 eV.", "The conduction bands are as low at the zone-boundary point k = (0.5, 0.5, 0), to within 0.01 eV.", "The remaining notes are on the crystal's structure and ground state.", "The crystal's structure is within 0.1 Å of space group R3.", "The crystal's relaxation began in space group R3 with 36 atoms in the primitive cell, and didn't keep that symmetry.", "The magnetic order is undecided, since the lowest states are too close to rank with confidence.", "The gap depends on the order: in r²SCAN+U and on the same k-points, another state, with opposed spins and no net moment, has a gap that is 0.31 eV wider."]}, "run_times": {"this_property": ["HSE06 single point with band energies (36 atoms, 3×3×3 k-mesh, bands at 11 k-points, spin-polarised): 7.5 min on 16 vCPUs (AMD EPYC)."]}}